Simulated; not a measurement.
{"formula": "MoS2Br12", "space_group": "C2/m", "property": "band gap", "method": {"name": "HSE06, without phonons or spin–orbit coupling", "program": "dft", "known_error": "In our one test on a magnet of a 4d or 5d metal HSE06's gap was about 2 eV wider than the measured one, and in 44 magnetic insulators of 3d metals it missed by 0.7 eV on average."}, "notes": ["Whether the gap is direct is judged in the zone of the magnetic cell, which is twice as large as the crystal's primitive cell and folds its bands.", "An atomic sphere holds only a third to three quarters of a 4d or 5d ion's spin.", "The remaining notes are on the crystal's structure and ground state.", "r²SCAN+U+rVV10 can choose the wrong magnetic order, or give one to a crystal that really has none.", "With a U, an order of the d orbitals can distort a crystal far more than it really does."], "caution": "The crystal's structure or ground state is in some doubt; see the notes after the results.", "structure": {"cell": {"a": 12.182, "b": 10.957, "c": 8.119, "beta": 93.8}, "sites": [["Mo", "2a", 0, 0, 0], ["S", "4i", 0.273, 0, 0.3093], ["Br", "4i", 0.2022, 0, 0.92], ["Br", "4i", 0.2411, 0, 0.5796], ["Br", "8j", 0.0551, 0.1621, 0.2132], ["Br", "8j", 0.1138, 0.3427, 0.7201]], "relaxed_in": "r²SCAN+U+rVV10 (U = 2.7 eV on Mo)", "starting_structure": "a calculated one, made by putting other elements into a structure from the Materials Project or the Crystallography Open Database and relaxing it with the learned potential PET-OMat"}, "values": {"band_gap_eV": 1.28, "gap_type": "indirect", "least_direct_gap_eV": 1.34, "sizes_of_the_largest_moments_within_atomic_spheres_μB": {"Mo": 1.48}}, "ground_state": {"method": "r²SCAN+U+rVV10", "program": "dft", "energy_above_hull_meV_per_atom": 53, "band_gap_eV": 0.86, "magnetic_order": "antiferromagnetic", "kind_of_order_is_decided_in_this_method": false}, "notes_on_the_results": {"notes": ["The remaining notes are on the crystal's structure and ground state.", "The crystal's relaxation began in space group R-3m with 15 atoms in the primitive cell, and didn't keep that symmetry.", "The magnetic order is undecided, since the lowest states are too close to rank with confidence. The spins lie 8.1 Å or more apart and hardly couple, so they would be paramagnetic at all but the lowest temperatures.", "The gap depends on the order: in r²SCAN+U+rVV10 and on the same k-points, another state, with a net moment of 2.0 μB per formula unit, has a gap that is 0.09 eV narrower.", "The gap in r²SCAN+U+rVV10 may be too narrow, but a U on Mo or W can also open a gap in a crystal that is really a metal."]}, "run_times": {"this_property": ["HSE06 single point with band energies, 2 runs (30 atoms, 9 k-points, bands at 5 k-points, spin-polarised): 59 to 95 s each on 32 vCPUs (Intel Xeon).", "PBEsol+U single point, 2 runs (30 atoms, 4 k-points, spin-polarised): 17 s each on 4 vCPUs (Intel Xeon).", "PBEsol+U search for the lowest filling of the orbitals (30 atoms, 4 k-points, spin-polarised, light settings): 3.5 min on 4 vCPUs (Intel Xeon).", "Together these used 98 vCPU-minutes."]}}